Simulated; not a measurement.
{"formula": "Tl2PbHgO2", "space_group": "P2_1/m", "property": "effective masses", "method": {"name": "r²SCAN+rVV10 without spin–orbit coupling or phonons, as the bare bands' conductivity masses, averaged over each edge's carriers at 300 K", "program": "The DFT code and BoltzTraP2 26.3.1", "known_error": "In our tests against HSE06 with spin–orbit coupling, r²SCAN's mean masses were 8% off for the electrons of 12 semiconductors and 13% off for the holes of nine, which were mostly too light."}, "notes": ["A carrier's mass is the harmonic mean over directions.", "The distance to the next band is the least at one k-point, among the states within 0.1 eV of the edge.", "Spin–orbit coupling on its heavy atoms can change the masses markedly.", "Coordinates of k are in the reciprocal axes of the conventional cell."], "caution": "The crystal's structure or ground state is in some doubt; see the notes after the results.", "structure": {"cell": {"a": 7.239, "b": 5.84, "c": 7.11, "beta": 108.42}, "sites": [["Tl", "2e", 0.0709, 0.25, 0.3994], ["Tl", "2e", 0.8222, 0.25, 0.895], ["Pb", "2e", 0.5615, 0.25, 0.371], ["Hg", "2e", 0.312, 0.25, 0.8724], ["O", "4f", 0.3114, 0.5025, 0.3637]], "relaxed_in": "r²SCAN+rVV10", "starting_structure": "a calculated one from the Alexandria database"}, "values": {"electron_mass_mₑ": 0.23, "electron_masses_by_direction_mₑ": {"along b": 0.12, "along [101]": 0.4, "along [10−1]": 0.46}, "electron_density_of_states_mass_mₑ": 0.28, "effective_density_of_conduction_states_at_300_K_per_cm3": 3.6e+18, "conduction_bottom_at": "Γ", "distance_to_the_next_conduction_band_eV": 1.12, "hole_mass_mₑ": 0.99, "hole_masses_by_direction_mₑ": {"at 7° from the normal to the ab plane": 0.55, "at 7° from a": 1.1, "along b": 3.7}, "hole_density_of_states_mass_mₑ": 1.9, "effective_density_of_valence_states_at_300_K_per_cm3": 6.5e+19, "valence_top_at": "near k = (0, 0.2, 0.5)", "distance_to_the_next_valence_band_eV": 0.57}, "ground_state": {"method": "r²SCAN+rVV10", "program": "dft", "energy_above_hull_meV_per_atom": 48, "magnetic_order": "none"}, "notes_on_the_results": {"notes": ["The remaining notes are on the crystal's structure and ground state.", "The crystal's strongest bonds, judged by their lengths, formed chains before its relaxation, and now form a three-dimensional network.", "In r²SCAN+rVV10, a gap as narrow as this crystal's is often half the real one, or less."]}, "run_times": {"this_property": ["r²SCAN+rVV10 single point with band energies, 6 runs (12 atoms, 90 k-points): from 11 s (bands at 320 k-points) to 24 s (bands at 262 k-points) on 16 vCPUs, summing to 1.7 min.", "r²SCAN+rVV10 single point with band energies (12 atoms, 90 k-points, bands at 1 k-point): 24 s on 4 vCPUs (Intel Xeon).", "BoltzTraP2, band interpolation and Boltzmann transport (12 atoms, 3 bands, 675 irreducible k-points): 23 s on 4 vCPUs (AMD EPYC).", "Together these used 31 vCPU-minutes."]}}